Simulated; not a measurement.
{"formula": "TiGe2F8", "space_group": "C2/m", "property": "electric field gradients and quadrupole couplings", "method": {"name": "r²SCAN+U+rVV10 (U = 1.4 eV on Ti)", "program": "dft", "known_error": "In our tests on 74 crystals, none a known magnet or with a U, 83 quadrupole couplings lay typically 10% from the measured ones, but small ones can be far off, and in four salts with nearly degenerate d orbitals Fe's Mössbauer splittings were mostly 1.6 to 3 times too large."}, "notes": ["The gradients are for atoms at rest. Vzz is the tensor's principal value of largest size. A coupling is the size of eQVzz/h, for the isotope's tabulated quadrupole moment Q (Stone, IAEA, INDC(NDS)-0833, 2021). A site's number counts its element's sites in the structure's order.", "The remaining notes are on the crystal's structure and ground state.", "In our tests on five chlorides and bromides, the gap in r²SCAN with a U was up to 1.5 eV too narrow. We have tested no fluoride, whose gap may be several eV too narrow."], "values": {"sites": {"Ti": {"Vzz_1e21_V_per_m2": 1.06, "asymmetry": 0.29, "Vzz_axis": "at 80° to its shortest bond (to F)", "isotope": "49Ti", "quadrupole_coupling_size_MHz": 6.33, "highest_NQR_line_MHz": 1.34}, "Ge": {"Vzz_1e21_V_per_m2": -20.2, "asymmetry": 0.05, "isotope": "73Ge", "quadrupole_coupling_size_MHz": 95.7, "highest_NQR_line_MHz": 15.9}, "F1": {"Vzz_1e21_V_per_m2": 9.27, "asymmetry": 0.01}, "F2": {"Vzz_1e21_V_per_m2": 10.4, "asymmetry": 0.31}, "F3": {"Vzz_1e21_V_per_m2": 7.85, "asymmetry": 0.23}}}, "structure": {"cell": {"a": 9.153, "b": 7.035, "c": 5.028, "beta": 105.05}, "sites": [["Ti", "2a", 0, 0, 0], ["Ge", "4i", 0.3533, 0, 0.7223], ["F", "4i", 0.1253, 0, 0.755], ["F", "4i", 0.3906, 0, 0.1005], ["F", "8j", 0.1218, 0.188, 0.2123]], "relaxed_in": "r²SCAN+U+rVV10 (U = 1.4 eV on Ti)", "starting_structure": "a calculated one from the Alexandria database"}, "ground_state": {"method": "r²SCAN+U+rVV10", "program": "dft", "energy_above_hull_meV_per_atom": 31, "magnetic_order": "none"}, "run_times": {"this_property": ["r²SCAN+U+rVV10 single point with electric field gradients (11 atoms, 256 k-points): 12 s on 16 vCPUs (AMD EPYC)."]}}